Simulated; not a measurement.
{"formula": "NbCr2", "space_group": "Fd-3m", "property": "the elastic constants, and the bulk, shear and Young's moduli", "method": {"name": "small strains, starting from the crystal as relaxed in LDA", "program": "our DFT code", "run_in": "LDA", "as_run": ["Our DFT code strained the relaxed crystal, in LDA."], "in_general": "The cell is strained slightly along each independent direction, its atoms are relaxed, and the elastic constants are read from the stresses, in the ground state's own method and magnetic order. The moduli are Hill's means for a dense polycrystal at 0 K. They say how a perfect crystal gives at first, and nothing of when it yields or breaks. Our DFT code, VASP or ABINIT gives the forces and stresses, and our own scripts fit the constants to them. Outside our DFT code they also relax the atoms, and they correct VASP's stress for its cutoff."}, "notes": ["Our DFT code strained the relaxed crystal, in LDA."], "values": {"bulk_modulus_in_GPa": 260, "shear_modulus_in_GPa": 59, "Young's_modulus_in_GPa": 165}, "structure": {"origin_choice": 2, "cell": {"a": 6.815}, "sites": [["Nb", "8a", 0.125, 0.125, 0.125], ["Cr", "16d", 0.5, 0.5, 0.5]], "relaxed_in": "LDA", "starting_structure": "a measured one from the Crystallography Open Database"}, "notes_on_the_results": {"notes": ["Elastic constants in GPa (atoms relaxed under strains of about 2%): C₁₁ = 330, C₁₂ = 225, C₄₄ = 63.6.", "A polycrystal, by Hill's mean: bulk modulus 260 GPa, shear modulus 59.1 GPa, Young's modulus 165 GPa, Poisson's ratio 0.39."]}, "run_times": {"this_calculation": ["Our DFT code, LDA relaxation in a fixed cell for the elastic constants, 2 runs (6 atoms, 14×14×14 k-mesh, 3 steps): 11 to 15 s each on 16 vCPUs (AMD EPYC)."]}}